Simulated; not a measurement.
{"film": "organosilicate glass (SiCOH) with one methyl group to each Si", "guest": "Re", "method": "Plane-wave PAW DFT in our DFT code, at Γ, in fixed periodic cells with one added atom of the guest. Many starts were proposed by a learned potential, and r²SCAN found every structure here, with a cutoff of 330 eV, coarse grids and a held total spin. Energies are single points at those structures, with a free spin and the program's search for lower electronic states, in r²SCAN, r²SCAN+rVV10 and PBEsol at 570 eV, and in HSE06 and DD-PBE0 at 510 eV. (The cutoffs are smooth, and the program's warnings quote their upper ends, 10% higher.) Another method may prefer another site, spin or path than r²SCAN's. DD-PBE0 is PBE0 with 1/ε∞ of exact exchange, here 0.47. A full shell with a wide gap was tested for a magnetic state only in r²SCAN. There is no spin–orbit coupling, and no thermal or zero-point term. A cell's highest filled and lowest empty Kohn–Sham levels are given where they lie at the guest, shifted for its images, which can put them outside the gap.", "cells": "The film is modelled by 5 periodic cells, with no surface, which were chosen from 12 for a low energy and a wide gap. Each was built from chosen groups, with no dangling bond, by Wooten, Winer and Weaire's bond switching on our own rough springs, at a chosen 1.3 g/cm³, so its chemistry is assumed, and a deposited film has more defects. The learned potential PET-MAD-S 1.6 then relaxed each, with or without a brief anneal, and kept whichever of 70 or more local disturbances lowered it, and r²SCAN+rVV10 relaxed it to zero stress. This record uses 3 of them.", "check_against_measurements": "We found no measured energy of solution or charge level to check these against. Ten ions' bonds in silica, two silicate glasses and As₂Se₃ were a mean of 3.7% from those in X-ray absorption, and mostly too long, which missed our mark of 3%. The measured ions have compensating charges nearby, which these lack, and six are in a glass of another composition.", "known_errors": "Cells scatter by a median 0.14 eV, and in 10 trials another seed's first search moved the stablest energy by a mean of 0.15 eV (each about 6% of a typical one), and at worst by 0.65 eV. In cells four times as large, 9 energies at charge +1 moved by a mean of 0.02 eV (about 1%), 16 at +2 by 0.10 eV (2%), and 10 at higher charges by 0.25 eV (5%), and at worst by 0.53 eV. About a tenth of charged sites have a potential that is centred away from the guest, and can be further off. VASP's r²SCAN, at the same structures, differed from 21 energies of solution by a mean of 0.04 eV (1.5%). A search twice as hard found a site over 0.1 eV lower for 16 of 81 charges, and ended that much higher for 3. Real films have rarer and deeper sites, and other defects, than a few small cells do, and their density may differ.", "film_alone": {"atoms_in_a_cell": {"Si": 22, "C": 22, "O": 33, "H": 66}, "density_g_per_cm3": 1.5, "r²SCAN_permittivity_at_Γ_as_a_median_of_three_cells": {"static": 3.07, "optical": 2.14}, "gap_at_Γ_eV": {"r²SCAN": 6.06, "r²SCAN+rVV10": 5.91, "PBEsol": 5.47, "HSE06": 6.88, "DD-PBE0": 9.55}}, "definitions": "An energy of solution is that of moving one atom from its own crystal (hcp Re, relaxed in each semilocal method on a dense mesh), or from the vacuum, to the lowest site found in a cell. Any electrons go to or from the middle of that method's gap. A real contact sets another Fermi level, and each eV higher adds the charge × 1 eV, so a negative energy needn't mean that the metal dissolves. A charge is the whole cell's, and needn't be the guest's oxidation state. Its images are corrected by Kumagai and Oba's scheme. Charges from 0 to +2 were tried. A learned potential relaxed over 100 starts in a cell, in its voids and its bonds, and at each charge r²SCAN relaxed the lowest few and some others. The guest replaces no atom, so a slow reaction with the film could end lower. A charge has values only if r²SCAN leaves no loose electron, hole or spin in the film in at least half of the cells, though the film's own bonds may take up or give a pair of electrons. A level under 0 or over the gap lies in a band. Two of the film's atoms count as bonded up to 0.33 Å over their covalent radii's sum, unless both are Si, Ge, B or P and they share two or more N, O or C neighbours. A bond is listed as broken or made only if their distance also changes by over 0.5 Å, and a metal's contacts with metals, Si or Ge aren't listed.", "stablest_charge_at_mid-gap": {"r²SCAN": "0", "r²SCAN+rVV10": "0", "PBEsol": "+1", "HSE06": "0", "DD-PBE0": "+1"}, "its_mean_energy_of_solution_eV": {"from_its_crystal": {"r²SCAN": 5.31, "r²SCAN+rVV10": 5.42, "PBEsol": 5.56}, "from_the_free_atom": {"r²SCAN": -2.19, "r²SCAN+rVV10": -2.54, "PBEsol": -3.23, "HSE06": -1.41, "DD-PBE0": -0.74}}, "references'_moments_μB": {"the_free_atom": 5.0}, "mean_charge_levels_over_the_valence_edge_eV": {"r²SCAN": {"+2/+1": 0.36, "+1/0": 2.8}, "r²SCAN+rVV10": {"+2/+1": 0.38, "+1/0": 2.84}, "PBEsol": {"+2/+1": -0.18, "+1/0": 2.76}, "HSE06": {"+2/+1": 1.14, "+1/0": 3.36}, "DD-PBE0": {"+2/+1": 3.2, "+1/0": 4.78}}, "methods_agree_on": {"the_stablest_charge": false, "the_sign_from_its_crystal": true, "the_sign_from_the_free_atom": true}, "by_charge": {"0": {"mean_from_its_crystal_eV": {"r²SCAN": 5.31, "r²SCAN+rVV10": 5.42, "PBEsol": 5.59}, "mean_from_the_free_atom_eV": {"r²SCAN": -2.19, "r²SCAN+rVV10": -2.54, "PBEsol": -3.2, "HSE06": -1.41, "DD-PBE0": -0.73}, "r²SCAN_lowest_sites": {"cell 1": {"from_its_crystal_eV": 5.29, "film's_bonds_changed": {"broken": {"C–H": 2}}, "neighbours_Å": "H 1.63, H 1.64, C 2.03, C 2.07, O 2.74", "guest's_Bader_charge_e": 1.22, "cell's_moment_μB": 1.0, "guest's_Hirshfeld_moment_μB": 0.87, "highest_filled_level": {"over_the_film's_valence_edge_eV": 3.13, "share_on_the_guest": 0.6}, "lowest_empty_level": {"over_the_film's_valence_edge_eV": 4.16, "share_on_the_guest": 0.62}, "atoms_within_3.6_Å_of_the_guest_xyz": "H -1.23 -0.23 -1.05; H 1.16 0.35 -1.10; C -0.24 1.76 1.00; C 0.72 -1.61 1.08; H 1.58 -1.19 1.62; H -0.75 2.44 0.30; H 0.71 2.22 1.30; H -0.01 -1.96 1.83; O -2.05 -0.10 1.82; O 0.51 -2.44 -1.53; Si -1.26 1.20 2.43; Si 1.25 -2.88 -0.13; H -1.90 -2.54 0.11; H 3.19 -0.01 -0.17"}, "cell 2": {"from_its_crystal_eV": 5.39, "film's_bonds_changed": {"broken": {"Si–C": 1, "C–H": 2}}, "neighbours_Å": "H 1.63, H 1.65, C 1.85, C 2.18, O 2.42", "guest's_Bader_charge_e": 1.07, "cell's_moment_μB": 1.0, "guest's_Hirshfeld_moment_μB": 0.91, "highest_filled_level": {"over_the_film's_valence_edge_eV": 1.49, "share_on_the_guest": 0.49}, "lowest_empty_level": {"over_the_film's_valence_edge_eV": 3.6, "share_on_the_guest": 0.61}, "atoms_within_3.6_Å_of_the_guest_xyz": "H -0.59 1.43 -0.51; H 0.29 0.48 -1.55; C 1.68 0.49 0.60; C -1.79 0.20 1.23; O -0.03 -1.66 1.75; Si 1.40 -1.26 -1.65; H 2.18 1.39 0.23; H 2.20 -0.01 1.41; H -2.65 0.01 0.58; H -1.94 1.19 1.67; Si -1.51 -1.15 2.40; H -2.40 0.24 -1.96; H 0.92 2.07 2.61; O 0.50 -1.82 -2.94; O 2.10 -2.61 -0.99"}, "cell 3": {"from_its_crystal_eV": 5.26, "film's_bonds_changed": {"broken": {"C–H": 4}, "made": {"C–H": 1}}, "neighbours_Å": "H 1.61, H 1.62, H 1.63, C 2.10, C 2.17, C 2.19, O 2.34", "guest's_Bader_charge_e": 1.48, "cell's_moment_μB": 1.0, "guest's_Hirshfeld_moment_μB": 0.83, "highest_filled_level": {"over_the_film's_valence_edge_eV": 2.23, "share_on_the_guest": 0.5}, "lowest_empty_level": {"over_the_film's_valence_edge_eV": 4.06, "share_on_the_guest": 0.57}, "atoms_within_3.6_Å_of_the_guest_xyz": "H -0.29 -1.59 0.08; H -0.95 -0.65 -1.14; H -1.56 -0.27 0.39; C 1.45 -0.96 1.18; C 1.17 -0.16 -1.83; C -0.44 1.29 1.72; O -0.59 2.13 -0.77; H 2.06 -0.06 1.36; H 2.02 0.52 -1.62; H 2.05 -1.63 0.55; H 1.59 -1.17 -1.87; H 0.50 1.53 2.22; H -1.12 0.87 2.45; Si -1.06 2.69 0.75; Si 0.44 0.26 -3.46; Si 1.25 -1.90 2.77"}}}, "+1": {"mean_from_its_crystal_eV": {"r²SCAN": 5.54, "r²SCAN+rVV10": 5.53, "PBEsol": 5.56}, "mean_from_the_free_atom_eV": {"r²SCAN": -1.96, "r²SCAN+rVV10": -2.43, "PBEsol": -3.23, "HSE06": -1.33, "DD-PBE0": -0.74}, "r²SCAN_lowest_sites": {"cell 1": {"from_its_crystal_eV": 5.44, "charge_correction_in_that_eV": 0.51, "film's_bonds_changed": {"broken": {"Si–C": 1, "C–H": 2}}, "neighbours_Å": "H 1.62, H 1.64, C 1.71, O 2.19, O 2.31", "guest's_Bader_charge_e": 0.92, "cell's_moment_μB": 0, "highest_filled_level": {"over_the_film's_valence_edge_eV": -0.64, "share_on_the_guest": 0.46}, "lowest_empty_level": {"over_the_film's_valence_edge_eV": 2.94, "share_on_the_guest": 0.4}, "atoms_within_3.6_Å_of_the_guest_xyz": "H 1.12 -0.48 -1.06; H 0.36 -1.60 0.09; C -1.20 -0.28 -1.19; O 0.50 2.13 -0.05; O 0.50 0.93 2.06; Si -1.37 -1.67 1.13; H -2.03 -0.47 -1.86; Si 0.26 2.51 1.58; O -2.36 -0.64 1.92; O -0.57 -2.56 2.23; O -2.22 -2.67 0.19; Si 0.86 3.10 -1.39; H 2.99 -0.82 1.71"}, "cell 2": {"from_its_crystal_eV": 5.66, "charge_correction_in_that_eV": 0.53, "film's_bonds_changed": {"broken": {"Si–C": 1, "C–H": 2}}, "neighbours_Å": "H 1.61, H 1.62, C 1.71, O 2.33, O 2.34, O 2.45", "guest's_Bader_charge_e": 0.94, "cell's_moment_μB": 0, "highest_filled_level": {"over_the_film's_valence_edge_eV": -0.53, "share_on_the_guest": 0.4}, "lowest_empty_level": {"over_the_film's_valence_edge_eV": 3.73, "share_on_the_guest": 0.33}, "atoms_within_3.6_Å_of_the_guest_xyz": "H -0.23 0.88 -1.33; H -1.34 -0.13 -0.90; C 0.77 -1.21 -0.93; O 1.49 1.74 0.42; O 0.67 -0.81 2.10; Si -1.72 -1.68 0.32; O -0.89 1.95 1.18; H 1.28 -1.97 -1.50; Si 0.63 2.46 1.66; O -1.09 -2.67 1.49; Si 0.43 -2.49 2.04; H 3.15 -0.04 -0.83; Si 2.23 2.20 -1.03; O -3.10 -0.99 0.87; Si -2.09 2.68 0.24; O -3.11 1.47 -0.12; O -2.07 -2.62 -0.96; O 1.03 1.63 2.98; C 3.11 0.70 -1.62; Si 1.52 0.09 3.25"}, "cell 3": {"from_its_crystal_eV": 5.53, "charge_correction_in_that_eV": 0.5, "film's_bonds_changed": {"broken": {"Si–C": 1, "C–H": 2}}, "neighbours_Å": "H 1.61, H 1.64, C 1.71, O 2.20, O 2.27", "guest's_Bader_charge_e": 0.89, "cell's_moment_μB": 0, "highest_filled_level": {"over_the_film's_valence_edge_eV": -0.7, "share_on_the_guest": 0.45}, "lowest_empty_level": {"over_the_film's_valence_edge_eV": 3.38, "share_on_the_guest": 0.39}, "atoms_within_3.6_Å_of_the_guest_xyz": "H -0.99 0.87 0.93; H -1.34 0.60 -0.73; C -0.86 -1.35 0.61; O 1.94 0.32 0.99; O 1.72 0.53 -1.39; Si -0.86 -0.79 -2.12; H -1.41 -2.24 0.89; Si 2.89 0.92 -0.27; O -0.09 0.18 -3.21; O -0.17 -2.25 -2.35; H 2.19 -2.50 0.01; H -1.14 2.70 -1.59; O 0.19 3.03 1.36; Si 1.48 0.53 -3.08; H 0.46 -0.83 3.36; O -2.43 -0.85 -2.48; Si 2.38 0.50 2.63"}}}, "+2": {"mean_from_its_crystal_eV": {"r²SCAN": 8.22, "r²SCAN+rVV10": 8.11, "PBEsol": 8.47}, "mean_from_the_free_atom_eV": {"r²SCAN": 0.71, "r²SCAN+rVV10": 0.15, "PBEsol": -0.31, "HSE06": 0.97, "DD-PBE0": 0.84}, "r²SCAN_lowest_sites": {"cell 1": {"from_its_crystal_eV": 7.92, "charge_correction_in_that_eV": 2.05, "film's_bonds_changed": {"broken": {"C–H": 1}}, "neighbours_Å": "H 1.64, C 2.07, O 2.09, O 2.09, O 2.29, O 2.31", "guest's_Bader_charge_e": 1.76, "cell's_moment_μB": 3.0, "guest's_Hirshfeld_moment_μB": 2.46, "highest_filled_level": {"over_the_film's_valence_edge_eV": -1.42, "share_on_the_guest": 0.54}, "lowest_empty_level": {"over_the_film's_valence_edge_eV": 0.47, "share_on_the_guest": 0.68}, "atoms_within_3.6_Å_of_the_guest_xyz": "H -0.82 0.79 1.17; C 0.55 -1.22 1.58; O 1.69 1.23 0.00; O -1.56 -1.05 -0.92; O -1.33 1.39 -1.25; O 1.70 -0.89 -1.29; H -0.39 -1.55 2.05; H 1.04 -2.12 1.20; Si 2.81 0.29 -0.91; Si -2.40 0.21 -1.75; Si 1.49 2.95 0.30; Si -1.42 -2.75 -1.25; O 0.10 -2.87 -1.78; O 0.20 3.34 -0.59; Si -1.39 3.01 -0.77; Si 1.61 -0.57 2.98; Si 1.67 -2.51 -1.82"}, "cell 2": {"from_its_crystal_eV": 8.42, "charge_correction_in_that_eV": 2.0, "film's_bonds_changed": {"broken": {"C–H": 1}}, "neighbours_Å": "H 1.62, C 2.06, O 2.07, O 2.12, O 2.33, O 2.40", "guest's_Bader_charge_e": 1.73, "cell's_moment_μB": 3.0, "guest's_Hirshfeld_moment_μB": 2.46, "highest_filled_level": {"over_the_film's_valence_edge_eV": -1.79, "share_on_the_guest": 0.58}, "lowest_empty_level": {"over_the_film's_valence_edge_eV": 0.48, "share_on_the_guest": 0.64}, "atoms_within_3.6_Å_of_the_guest_xyz": "H -0.61 -0.74 1.30; C -1.24 1.59 0.42; O -1.22 -0.95 -1.37; O 1.25 1.31 1.10; O 1.46 -1.80 0.17; O 0.01 1.03 -2.17; H -1.79 1.47 1.35; H -1.93 1.89 -0.37; Si 0.24 2.65 0.63; Si -0.84 -0.20 -2.88; O 2.50 -0.39 -1.64; Si 2.94 -1.20 -0.31; Si -1.87 -2.48 -0.87; O 0.84 3.11 -0.81; O -0.53 -3.29 -0.46; Si 0.70 -3.25 0.61; Si 0.89 2.46 -2.31; O 3.40 -0.18 0.85; O -2.77 -2.13 0.40; H -1.14 -0.31 3.32; Si 2.94 1.25 1.47"}, "cell 3": {"from_its_crystal_eV": 8.3, "charge_correction_in_that_eV": 1.98, "film's_bonds_changed": {"broken": {"Si–C": 1, "C–H": 1}}, "neighbours_Å": "H 1.65, C 1.86, O 2.13, O 2.18, O 2.23, O 2.42", "guest's_Bader_charge_e": 1.36, "cell's_moment_μB": 1.0, "guest's_Hirshfeld_moment_μB": 0.91, "highest_filled_level": {"over_the_film's_valence_edge_eV": -1.61, "share_on_the_guest": 0.63}, "lowest_empty_level": {"over_the_film's_valence_edge_eV": 0.48, "share_on_the_guest": 0.67}, "atoms_within_3.6_Å_of_the_guest_xyz": "H -1.62 -0.32 -0.01; C 0.24 -1.13 1.46; O 1.51 -1.04 -1.08; O -0.92 1.62 1.14; O 1.95 1.08 -0.08; O -0.73 1.92 -1.29; Si -1.31 -2.02 -0.76; H -0.21 -0.93 2.43; H 0.82 -2.06 1.45; Si 2.91 -0.19 -0.62; Si -0.64 2.91 0.05; O -0.14 -2.97 -1.39; Si 1.34 -2.53 -1.91; Si 2.23 2.54 0.74; O -2.04 -2.78 0.47; O 0.88 3.35 0.37; O -2.42 -1.75 -1.93; Si -1.27 1.80 2.81"}}}}, "doubts": ["Some of these results are doubtful; see the notes after them."], "notes_on_the_results": {"doubts": ["No lower charge than the stablest was tried."]}, "run_times": ["the guest's starting places, by geometry alone, 3 runs: 17 to 25 s each on 4 vCPUs (AMD EPYC 9755).", "relaxations with a learned potential, and not DFT, 18 runs (144 atoms): 4 to 32 s each on one shared H100.", "relaxations at each charge, in r²SCAN at the searches' cutoff, in our DFT code, 3 runs (144 atoms): 206 to 244 s each on one H100.", "single points in r²SCAN, then r²SCAN+rVV10, then PBEsol, with the search for lower states, in our DFT code, 12 runs (143 to 144 atoms): 48 to 436 s each on 8 vCPUs (AMD EPYC, AMD EPYC 9755, Intel Xeon).", "single points in HSE06, then DD-PBE0, with the search for lower states, in our DFT code, 3 runs (143 atoms): 13 to 17 s each on one H200.", "relaxations at each charge, in r²SCAN at the searches' cutoff, in our DFT code, 2 runs (144 atoms): 898 to 1,019 s each on 4 vCPUs (AMD EPYC 9755).", "single points in HSE06, then DD-PBE0, with the search for lower states, in our DFT code, 9 runs (144 atoms): 26 to 52 s each on one H100.", "relaxations of the film with the guest taken out, in r²SCAN at the searches' cutoff, in our DFT code, 3 runs (143 atoms): 430 to 577 s each on 4 vCPUs (AMD EPYC 9755).", "single points in r²SCAN, with the search for lower states, in our DFT code, 2 runs (143 atoms): 48 s each on 8 vCPUs (AMD EPYC 9755).", "the free atom in r²SCAN, in our DFT code (1 atoms): 25 s on 8 vCPUs (AMD EPYC).", "the free atom in r²SCAN+rVV10, in our DFT code (1 atoms): 38 s on 8 vCPUs (AMD EPYC).", "the free atom in PBEsol, in our DFT code (1 atoms): 18 s on 8 vCPUs (AMD EPYC).", "the free atom in HSE06, in our DFT code (1 atoms): 29 s on 8 vCPUs (AMD EPYC).", "the free atom in DD-PBE0, in our DFT code (1 atoms): 63 s on 8 vCPUs (AMD EPYC 9755).", "the guest's own crystal, relaxed in r²SCAN, in our DFT code (2 atoms): 18 s on 8 vCPUs (AMD EPYC).", "the guest's own crystal, relaxed in r²SCAN+rVV10, in our DFT code (2 atoms): 19 s on 8 vCPUs (AMD EPYC).", "the guest's own crystal, relaxed in PBEsol, in our DFT code (2 atoms): 13 s on 8 vCPUs (AMD EPYC)."]}